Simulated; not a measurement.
{"formula": "Cu3SbS4", "space_group": "Pmn2_1", "property": "point defect", "of": {"defect": "interstitial S"}, "method": {"name": "HSE06 supercell at one k-point, with the atoms held where r²SCAN left them after a search in PBEsol, and corrected for its size", "program": "VASP 6.6.1, with our DFT code for the band gap and the permittivities, and pydefect 0.10.1 for the correction", "known_error": "This sort of defect wasn't checked systematically, but donors' levels deeper than 0.1 eV were 0.3 eV from measured ones on average, and anion vacancies' 0.5 eV; those tests had no host whose gap r²SCAN closes."}, "notes": ["VASP then ran HSE06 on one of the defect's structures and on the perfect cell, with the atoms held. Those are the states that were stable in r²SCAN or might become so, and the hybrid hasn't tested any other charge. The valence-band top is the perfect cell's highest level, moved by r²SCAN's step from its k-point to the true top, and the gap of 0.5 eV is HSE06's by our DFT code.", "Only its likeliest places were calculated, so a lower one may have been missed.", "The values leave out spin–orbit coupling.", "The remaining notes are on the crystal's structure and ground state.", "A real form can lie above another if it is made at high pressure or temperature. DFT can also misrank two forms, as r²SCAN puts rutile above anatase, and hcp Co above bcc.", "r²SCAN puts Cu's and Ag's filled d levels too high, so such a compound's gap is typically 0.6 to 1.1 eV too narrow, and can close."], "caution": "Some of these results are doubtful; see the notes after them.", "values": {"stable_charges": null, "transition_levels": null}, "structure": {"cell": {"a": 7.551, "b": 6.544, "c": 6.266}, "sites": [["Cu", "2a", 0, 0.1664, 0], ["Cu", "4b", 0.2514, 0.3316, 0.499], ["Sb", "2a", 0, 0.8333, 0.5026], ["S", "2a", 0, 0.1802, 0.6356], ["S", "2a", 0, 0.8324, 0.1145], ["S", "4b", 0.2388, 0.3428, 0.1352]], "relaxed_in": "r²SCAN", "starting_structure": "a calculated one from the Materials Project"}, "ground_state": {"method": "r²SCAN", "program": "our DFT code", "energy_above_hull_meV_per_atom": 21, "magnetic_order": "none"}, "notes_on_the_results": {"notes": ["Charges from 0 to −2 were calculated, in a supercell of 64 atoms whose images lie 11.8 Å apart. There, at one mean-value k-point, away from Γ, VASP relaxed nine defect structures with PBEsol, and then, with r²SCAN, the best at each charge that the defect held. A relaxation stops, often at its first step in the second functional, once it is predicted to gain under 4 meV more in the first or 8 meV in the second, and that gain is counted. One that runs out of steps may have up to 50 meV left. The size correction (after Kumagai and Oba) uses a static permittivity of 19 to 26 by axis, from our DFT code's perturbation theory with r²SCAN. That functional gives this crystal next to no gap, so the permittivity is a rough one, from a coarse k-mesh that avoids the points of high symmetry.", "Its levels in HSE06 aren't settled, since the defect held none of its charges.", "Counting from the valence-band top, the study from r²SCAN's energies, in the same gap, has no level in the gap.", "These further numbers aren't settled. A state at a charge of 0 isn't counted, since some of the charge is in a band. HSE06 has only that state, and so no level.", "In r²SCAN the crystal's bands meet or nearly do, so its step to the valence-band top is rough.", "The remaining notes are on the crystal's structure and ground state.", "Another structure of this formula, a measured one (COD 9011133) in space group I-42m, lies 7 meV per atom below the crystal."]}, "run_times": {"this_property": ["Our DFT code, r²SCAN single point (16 atoms, 36 k-points): 13 s on 4 vCPUs (AMD EPYC).", "Our DFT code, HSE06 single point with band energies, 2 runs (16 atoms, 54 k-points, bands at 4 k-points): 3.1 to 3.6 min each on 16 vCPUs (AMD EPYC).", "Our DFT code, HSE06 single point (16 atoms, 54 k-points): 1.7 min on 16 vCPUs (AMD EPYC).", "Our DFT code, r²SCAN single point with band energies (16 atoms, 64 k-points, bands at 4 k-points): 17 s on 4 vCPUs (AMD EPYC).", "Our DFT code, r²SCAN DFPT permittivity and Born charges with their ground state (16 atoms, 36 k-points): 4.6 min on 16 vCPUs (AMD EPYC).", "Our DFT code, r²SCAN DFPT Γ-point phonons with their ground state (16 atoms, 36 k-points): 47 min on 16 vCPUs (AMD EPYC).", "pydefect, finite-size charge corrections, 5 runs: 2 to 3 s each on 4 vCPUs (AMD EPYC), summing to 13 s.", "Its runs, timed or not, include those on the perfect crystal, and the semilocal search for the defect's structures."]}}